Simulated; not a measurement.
{"title": "A matched pair for the selective deposition of HfO₂: HfCp(NMe₂)₃, with SiMe₂(nBu)(NMe₂) as the inhibitor, on Cu(111) and on HfO₂", "precursor": "HfCp(NMe₂)₃ [(cyclopentadienyl)tris(dimethylamido)hafnium]", "inhibitor": "SiMe₂(nBu)(NMe₂) [butyl(dimethylamino)dimethylsilane]", "co-reactant": "H₂O [water]", "series": ["Selective deposition: HfCp(NMe₂)₃ [(cyclopentadienyl)tris(dimethylamido)hafnium], after each inhibitor, on two surfaces. The first is bare Cu(111), and the second is amorphous HfO₂ with 6.7 OH per nm²"], "method": "Plane-wave PAW DFT, on periodic slabs. Learned potentials quenched any glass and proposed the poses and paths, and r²SCAN+rVV10 refined the lowest, so it gives the structures, bond lengths and charges. The other functionals' energies are single points on those structures, with hybrids only where the slab has a gap. A lower pose or path may exist, and only a few sorts of first reaction were searched. On a layer those were up to three sorts at what is left of the surface, and one attack on the inhibitor.", "known_errors": "Such calculations failed our test of whether they predict a measured selectivity. A kinetic rule, which we fixed beforehand, turned their energies into a call of growth on one surface, on the other, or with no selectivity. It was right for 22 of 50 published cases (44%), where always saying “no selectivity” is right for 25. Of the 25 selective cases it got 6 and had 3 backwards, and it called 9 of the other 25 selective. Where all the functionals agreed it was right for 19 of 38. On 24 further cases it got 11, as does that same guess. This tests the slabs, the energies and that rule together, and says nothing of any one energy's accuracy. The simpler comparisons of rates that are given here weren't tested themselves, and neither they nor the methods' agreement should be read as a forecast of whether or where a film grows. Each surface is one small, ideal patch, which is taken to stay as it is. A rate is that of the most reactive site that was found, however scarce, so a face with few such sites can seem as reactive as one with many. Steps, grain boundaries, dirt, later reactions, the precursor's decomposition in the gas and the growth of nuclei are left out, so a ratio of first steps' rates isn't a film's selectivity. This method's transition states missed our check against measurements: r²SCAN+rVV10 put 18 of 19, mostly of small molecules on silicon and metals, lower against the gas than experiments do, and was off by 0.38 eV on average (76% of their mean size, or 3.7 decades in a rate at 250 °C), and rev-vdW-DF2 by 0.30 eV (59%). A second check judged r²SCAN+rVV10's mean errors by pass marks that we fixed beforehand. Its measurements are mostly of small molecules, and its desorptions mostly of weakly bound ones, near 200 K. The 55 free-energy barriers to desorption from metals were 22% off, mostly too high, which passes, but is no better than guessing one value for all (rev-vdW-DF2 was 30% off, mostly too low, and misses). Without Au and Ag r²SCAN+rVV10's error is 32%, which would miss. The 31 on bare oxides and graphite were 18% off, which passes (rev-vdW-DF2 was 29% off, and misses). The 20 prefactors of desorption were 1.5 decades off, mostly too high, which only just passes, but is no better than guessing one value for all. The 16 free-energy barriers to a first reaction on metals were 26% off, mostly too low, which misses (rev-vdW-DF2 was 26% off, mostly too low, and misses). The 14 free-energy barriers to a layer's decomposition on metals were 51% off, mostly too high, which misses, and is no better than guessing one value for all (rev-vdW-DF2 was 50% off, and misses). The worst was four times too high, in a perfect layer that left its fragments no free site, and 3 more layers gave no value. The 10 chances that a precursor reacts at a collision were 4.2 decades off, too high in 8, which misses, and is no better than guessing one value for all (rev-vdW-DF2 was 4.0 decades off, too high in 8, and misses). About half of those references are our estimates from the dose that saturates a face, whereas the calculation is for its best site. The 12 chances that H₂ or CH₄ reacts at a collision with a metal were 1.6 decades off, too high in 12, which passes (rev-vdW-DF2 was 1.0 decades off, too high in 10, and passes). The 43 full layers' densities were 27% off, which misses. On metals the outcome was right for 42 of 43 molecules that react on heating, and 18 of 27 that leave whole, which misses. Another 5 of its slowest cases hadn't ended. No rate was checked for a precursor of Mo, Ru or Hf, on a native oxide, or for any precursor on a layer.", "definitions": "Energies are electronic ones, in eV, with no zero-point term. A binding energy, a top and a reaction energy count from the surface and the molecule apart, and are negative where they lie lower. A reaction's top is its highest saddle, or what stands in for one, and its products may lie higher still. Its barrier is that top above the whole molecule's bound state, as it's given. No barrier was searched between that state and the gas or a path's start, so the desorption barrier is taken as the binding's size. A reaction's values are those of the site where its path was followed, and its product may lie lower at another. A table of the fastest reaction's rates takes each method's own fastest at each temperature. But on a layer each reaction's way in from the gas was followed too, and gives the top where it's the harder step. A layer's loss counts from the intact layer, with any co-reactant apart. It's that of one of the better-held molecules, so a weaker one may go sooner, and the last ones later. A method that has no value for it is given r²SCAN+rVV10's in the fates. Those and the uptakes are a freshly dosed layer's, before any co-reactant. A star marks what is bound to the surface, and ·H a molecule or ligand that has taken up a hydrogen.", "rates": {"about": "Rates are by transition-state theory, from each named method's energies on r²SCAN+rVV10's structures, with a value for each temperature. The spread is the range of the methods' logarithms. rev-vdW-DF2 and optB88-vdW are close kin, so their agreement shows little. Gases are ideal, with their translation, rigid rotation, symmetry number and spin. Calculated vibrations are r²SCAN+rVV10's harmonic ones, of the whole molecule and of the surface's light atoms that it engages. A small imaginary one counts as real, and any under 50 cm⁻¹ is raised to that. Estimated vibrations come from a rule of ours, which turns a gas's rigid motions into soft vibrations and is fitted to calculated ones, so their prefactors are only typical ones. On 919 calculated states, most of them outside that fit, it misses the free energy's thermal part by 12% on average (about 13-fold in a rate at 280 °C), and by far more with bulky ligands, so it's shifted to match a like calculated state where there is one. For a bulky precursor that is bonded or reacting on an insulator's layer, that shift instead comes from fits of ours to how tightly its structure is held, made on about 4,000 calculated states. With each face left out in turn, they miss those states' thermal part by 5% on average (about threefold in a rate at 250 °C). They're less sure in the most crowded states, and at a top that is no saddle. On a conductor's layer the same fits are used, and are less sure, since they were made on insulators. They're corrected there by half of their mean miss on the clean face, for that precursor or else for others. Every site is taken to cover 0.2 nm², to match the calculated one, to ignore its neighbours and to trap each molecule that strikes it while it's empty. Desorption follows from that by detailed balance. “At once” marks a constant over kT/h, about 10¹³ s⁻¹, where this theory fails and no spread is given. A reaction's rate is how fast an unreacted site is converted for good, if that were its only reaction. A product can fall back until its by-product leaves, or until a further step uses it up, which is assumed to take a second. Only the time that a site spends unreacted is counted, so a rate can exceed that step's. A layer's group that leaves as a molecule counts as lost only once it's in the gas. An H atom that splits off an arriving molecule on a metal is assumed not to return. The rate includes the wait for a molecule, so it can't exceed the collisions, and methods that all reach that limit may still differ on the barrier. Tunnelling, other conformers and a weakly bound molecule's free gliding are left out, so the spread isn't the whole error. These are single steps on an ideal face, and not rates of growth.", "celsius": [150, 250, 350], "pressures_Pa": {"precursor": 10, "inhibitor": 100, "co-reactant": 100}}, "surfaces": {"Cu(111)": {"is": "bare Cu(111)", "work_function_eV": {"r²SCAN+rVV10": 4.93}}, "HfO₂": {"is": "amorphous HfO₂ with 6.7 OH per nm²", "note": "This is one patch of 1.2 nm² of one glass, whose sites differ from each other and from other patches'.", "slab's_band_edges_from_the_vacuum_eV": {"r²SCAN+rVV10": {"highest_filled": -5.69, "lowest_empty": -1.4}, "HSE06-D3(BJ)": {"highest_filled": -6.39, "lowest_empty": -1.07}}}}, "precursor_on_the_clean_surfaces": {"Cu(111)": {"cell": "0.88 nm², 64 atoms before the gas, 4×4 k-points and 510 eV", "doubts": ["Some of these results are doubtful; see the notes after them."], "whole_molecule": {"held_by": "3 bonds between its N and the face's Cu and 3 bonds between its Hf and the face's Cu", "shortest_distances_Å": {"its N to the face's Cu": 2.24, "its Hf to the face's Cu": 3.09}, "its_most_stretched_bond": "Hf–N, by 4%", "bader_charge_of_the_bound_molecule_e": 0.0, "binding_energy_eV": {"r²SCAN+rVV10": -1.37, "rev-vdW-DF2": -0.8, "optB88-vdW": -1.01, "spread": "0.57 eV (42%)"}, "vibrations": "calculated", "desorption": {"log10_prefactor_per_second_at_250_C": 21.4, "log10_rate_constant_per_second": {"r²SCAN+rVV10": [5.9, 8.9, 10.8], "rev-vdW-DF2": [12.6, "at once", "at once"], "optB88-vdW": [10.1, 12.3, "at once"], "spread": [6.7, null, null]}}}, "fastest_reaction_by_r²SCAN+rVV10_at_250_C": {"equation": "HfCp(NMe₂)₃ → C₁₁H₂₂HfN₃* + H*, by C–H scission", "doubts": ["Some of these results are doubtful; see the notes after them."], "sort": "scission of one of its C–H bonds", "lengths_at_its_top_Å": {"C–H, parting": 1.83}, "bader_charge_of_the_gas's_atoms_at_its_end_e": 0.03, "reaction_energy_eV": {"r²SCAN+rVV10": -0.87, "rev-vdW-DF2": -0.5, "optB88-vdW": -0.7, "spread": "0.37 eV (43%)"}, "vibrations": "calculated", "log10_prefactor_per_second_at_250_C": 15.0, "notes_on_the_results": {"doubts": ["By r²SCAN+rVV10 at 250 °C its H could return within a second, so its rate holds only if that H is carried off."]}}, "other_reactions": [{"equation": "HfCp(NMe₂)₃ → Hf(C₅H₅)(NMe₂)₂* + NMe₂*", "doubts": ["Some of these results are doubtful; see the notes after them."], "r²SCAN+rVV10": {"reaction_energy_eV": -1.3}, "notes_on_the_results": {"doubts": ["At 250 °C its product mostly falls back.", "On its path the molecule comes near its periodic image, so the values include that contact."]}}, {"equation": "HfCp(NMe₂)₃ → Hf(NMe₂)₃* + C₅H₅*", "doubts": ["Some of these results are doubtful; see the notes after them."], "r²SCAN+rVV10": {"reaction_energy_eV": -1.75}, "notes_on_the_results": {"doubts": ["Another proposed path, which might be lower, came to nothing in DFT.", "On its path the molecule comes near its periodic image, so the values include that contact.", "Its reaction energy is that of a lower form of the product, to which no way was calculated."]}}], "notes_on_the_results": {"doubts": ["The bound molecule comes within 2.3 Å of its periodic image, so its energy includes that contact."]}}, "HfO₂": {"cell": "1.19 nm², 105 atoms before the gas, 1×1 k-points and 540 eV", "doubts": ["Some of these results are doubtful; see the notes after them."], "whole_molecule": {"held_by": "1 bond between its Hf and the face's O, 1 bond between its N and the face's Hf and 1 hydrogen bond between its N and the face's H", "shortest_distances_Å": {"its Hf to the face's O": 2.12, "its N to the face's Hf": 2.43, "its N to the face's H": 1.7}, "its_most_stretched_bond": "Hf–N, by 14%", "bader_charge_of_the_bound_molecule_e": 0.07, "binding_energy_eV": {"r²SCAN+rVV10": -1.75, "rev-vdW-DF2": -1.42, "optB88-vdW": -1.76, "HSE06-D3(BJ)": -1.78, "ωB97M-V": -1.88, "spread": "0.46 eV (26%)"}, "vibrations": "calculated"}, "fastest_reaction_by_r²SCAN+rVV10_at_250_C": {"equation": "O–H* + HfCp(NMe₂)₃ → O–Hf(C₅H₅)(NMe₂)₂* + HNMe₂", "doubts": ["Some of these results are doubtful; see the notes after them."], "sort": "exchange of its NMe₂ with the face's O–H", "lengths_at_its_top_Å": {"O–H, parting": 1.12, "H–N, forming": 1.45, "Hf–O, forming": 2.11}, "reaction_energy_with_the_by_product_in_the_gas_eV": {"r²SCAN+rVV10": -1.68, "rev-vdW-DF2": -1.4, "optB88-vdW": -1.63, "HSE06-D3(BJ)": -1.87, "ωB97M-V": -1.83, "spread": "0.47 eV (28%)"}, "the_same_with_the_product_settled_to_a_lower_form_which_the_rates_do_not_use_eV": {"r²SCAN+rVV10": -1.89, "rev-vdW-DF2": -1.62, "optB88-vdW": -1.85, "HSE06-D3(BJ)": -2.09, "ωB97M-V": -2.02, "spread": "0.47 eV (25%)"}, "desorption_barrier_of_the_by_product_eV": {"r²SCAN+rVV10": 0.79, "rev-vdW-DF2": 0.63, "optB88-vdW": 0.79, "HSE06-D3(BJ)": 0.6, "ωB97M-V": 0.87, "spread": "0.27 eV (34%)"}, "vibrations": "calculated", "log10_prefactor_per_second_at_250_C": 12.5, "notes_on_the_results": {"doubts": ["Another proposed path, which might be lower, came to nothing in DFT."]}}, "other_reactions": [{"equation": "HfCp(NMe₂)₃ → Hf(C₅H₅)(NMe₂)₂* + NMe₂*", "doubts": ["Some of these results are doubtful; see the notes after them."], "r²SCAN+rVV10": {"reaction_energy_eV": -1.46}, "notes_on_the_results": {"doubts": ["No barrier was found.", "At 250 °C its product mostly falls back.", "Its path starts from a shallow minimum 1.08 eV above the bound molecule in r²SCAN+rVV10, so a molecule that has settled needs at least that much.", "On its path the molecule comes near its periodic image, so the values include that contact.", "Its reaction energy is that of a lower form of the product, to which no way was calculated."]}}, {"equation": "O–H* + HfCp(NMe₂)₃ → O–Hf(NMe₂)₃* + CpH", "doubts": ["Some of these results are doubtful; see the notes after them."], "r²SCAN+rVV10": {"reaction_energy_with_the_by_product_in_the_gas_eV": -0.36, "the_same_with_the_product_settled_to_a_lower_form_which_the_rates_do_not_use_eV": -1.19}, "notes_on_the_results": {"doubts": ["On its path the molecule comes near its periodic image, so the values include that contact."]}}], "notes_on_the_results": {"doubts": ["The face has rearranged under the bound molecule, in that 1 of its Hf–O bonds parted. The binding includes that, and no barrier to it was searched for."]}}}, "inhibitor_on_the_clean_surfaces": {"Cu(111)": {"cell": "1.48 nm², 108 atoms before the gas, 3×3 k-points and 510 eV", "whole_molecule": {"held_by": "1 bond between its N and the face's Cu", "shortest_distances_Å": {"its N to the face's Cu": 2.3}, "its_most_stretched_bond": "Si–N, by 4%", "bader_charge_of_the_bound_molecule_e": -0.01, "binding_energy_eV": {"r²SCAN+rVV10": -1.31, "rev-vdW-DF2": -0.95, "optB88-vdW": -1.15, "spread": "0.36 eV (27%)"}, "vibrations": "calculated", "desorption": {"log10_prefactor_per_second_at_250_C": 19.3, "log10_rate_constant_per_second": {"r²SCAN+rVV10": [4.3, 7.2, 9.1], "rev-vdW-DF2": [8.6, 10.7, 12.0], "optB88-vdW": [6.2, 8.8, 10.4], "spread": [4.3, 3.5, 2.9]}}}, "fastest_reaction_by_r²SCAN+rVV10_at_250_C": {"equation": "SiMe₂(nBu)(NMe₂) → C₈H₂₀NSi* + H*, by C–H scission", "doubts": ["Some of these results are doubtful; see the notes after them."], "sort": "scission of one of its C–H bonds", "lengths_at_its_top_Å": {"C–H, parting": 1.68}, "bader_charge_of_the_gas's_atoms_at_its_end_e": -0.66, "vibrations": "calculated", "log10_prefactor_per_second_at_250_C": 12.0, "notes_on_the_results": {"doubts": ["By r²SCAN+rVV10 at 250 °C its H could return within a second, so its rate holds only if that H is carried off.", "Another proposed path, which might be lower, came to nothing in DFT.", "Its reaction energy is that of a lower form of the product, to which no way was calculated."]}}, "other_reactions": [{"equation": "SiMe₂(nBu)(NMe₂) → SiMe₂(nBu)* + NMe₂*"}]}, "HfO₂": {"cell": "1.19 nm², 105 atoms before the gas, 1×1 k-points and 540 eV", "doubts": ["Some of these results are doubtful; see the notes after them."], "whole_molecule": {"held_by": "1 bond between its N and the face's Hf", "shortest_distances_Å": {"its N to the face's Hf": 2.69}, "its_most_stretched_bond": "Si–N, by 5%", "bader_charge_of_the_bound_molecule_e": 0.02, "binding_energy_eV": {"r²SCAN+rVV10": -1.42, "rev-vdW-DF2": -1.1, "optB88-vdW": -1.5, "HSE06-D3(BJ)": -1.59, "ωB97M-V": -1.61, "spread": "0.51 eV (36%)"}, "vibrations": "calculated", "desorption": {"log10_prefactor_per_second_at_250_C": 20.4, "log10_rate_constant_per_second": {"r²SCAN+rVV10": [5.1, 8.0, 10.0], "rev-vdW-DF2": [8.9, 11.1, 12.6], "optB88-vdW": [4.1, 7.2, 9.3], "HSE06-D3(BJ)": [3.1, 6.4, 8.6], "ωB97M-V": [2.8, 6.2, 8.4], "spread": [6.1, 4.9, 4.2]}}}, "fastest_reaction_by_r²SCAN+rVV10_at_250_C": {"equation": "O–H* + SiMe₂(nBu)(NMe₂) → O–SiMe₂(nBu)* + HNMe₂", "sort": "exchange of its NMe₂ with the face's O–H", "lengths_at_its_top_Å": {"O–H, parting": 1.95, "H–N, forming": 1.03, "Si–O, forming": 2.43}, "desorption_barrier_of_the_by_product_eV": {"r²SCAN+rVV10": 0.85, "rev-vdW-DF2": 0.83, "optB88-vdW": 0.97, "HSE06-D3(BJ)": 0.93, "ωB97M-V": 0.83, "spread": "0.14 eV (16%)"}, "vibrations": "calculated", "log10_prefactor_per_second_at_250_C": 11.9}, "other_reactions": [{"equation": "SiMe₂(nBu)(NMe₂) → SiMe₂(nBu)* + NMe₂*", "notes_on_the_results": {"doubts": ["At 250 °C its product mostly falls back.", "A path with a saddle 0.21 eV lower was passed over, for its poorer product or its other stages."]}}], "notes_on_the_results": {"doubts": ["The bound molecule comes within 2.4 Å of its periodic image, so its energy includes that contact."]}}}, "inhibitor_layers": {"Cu(111)": {"form": "a layer of SiC₈H₂₀N from SiMe₂(nBu)(NMe₂), held by C–Cu and N–Cu bonds (SiMe₂(nBu)(NMe₂) → SiC₈H₂₀N* + ½ H₂)", "molecules_in_the_cell": 2, "molecules_per_nm2": 1.3, "height_Å": 5.4, "bonds_to_the_face": {"C–Cu": {"for_each_molecule": 3.0, "mean_Å": 2.25}, "N–Cu": {"for_each_molecule": 1.0, "mean_Å": 2.27}}, "share_of_the_face_hidden_from_above": 0.78, "widest_opening_from_above_Å": 4.0, "widest_opening_with_one_missing_Å": 6.5, "energy_of_adding_the_first_eV": {"r²SCAN+rVV10": -0.7, "rev-vdW-DF2": -0.22, "optB88-vdW": -0.32, "spread": "0.48 eV (69%)"}, "loss_by_heat": {"equation": "C₈H₂₀NSi* → CH₂* + C₇H₁₈NSi*", "doubts": ["Its top is the highest structure on the lowest way through all that DFT's search calculated, and may be no true saddle.", "Only the scission of one of each molecule's Si–C bonds was searched. Its other bonds may part far sooner.", "Some of these results are doubtful; see the notes after them."], "reaction_energy_eV": {"r²SCAN+rVV10": 0.9, "rev-vdW-DF2": 0.94, "optB88-vdW": 1.03, "spread": "0.13 eV (14%)"}, "vibrations": "estimated", "log10_rate_of_crossing_its_top_per_molecule_per_second": {"r²SCAN+rVV10": [-4.0, -0.7, 1.6], "rev-vdW-DF2": [-3.4, -0.2, 2.0], "optB88-vdW": [-3.8, -0.5, 1.8], "spread": [0.6, 0.5, 0.4]}, "notes_on_the_results": {"doubts": ["An approximate top stands in for its transition state, so its rate is rough. By r²SCAN+rVV10 at 250 °C its product mostly falls back, so its rate of crossing is an upper limit on its decomposing by this path.", "Its top has no imaginary vibration among the atoms that were moved, so it's very flat, or needs more of the face to move.", "In C₈H₂₀NSi* → CH₂* + C₇H₁₈NSi* nothing was followed to the gas. Its products were reached by no joined path, and may still lie far above their lowest places. So the molecule may decompose nearly as fast as it crosses that top."]}}, "loss_by_H₂O": {"equation": "C₈H₂₀NSi* + H₂O → SiMe₂(nBu)(NMe₂) + OH*", "reaction_energy_with_the_by_product_in_the_gas_eV": {"r²SCAN+rVV10": 0.53, "rev-vdW-DF2": 0.38, "optB88-vdW": 0.55, "spread": "0.17 eV (32%)"}, "vibrations": "calculated", "log10_rate_per_molecule_per_second": {"r²SCAN+rVV10": [-6.2, -4.6, -3.5], "rev-vdW-DF2": [-7.3, -5.5, -4.3], "optB88-vdW": [-6.8, -5.1, -3.9], "spread": [1.1, 0.9, 0.8]}}}, "HfO₂": {"form": "a layer of SiC₆H₁₅ from SiMe₂(nBu)(NMe₂), held by Si–O bonds, in place of some of the face's H (SiMe₂(nBu)(NMe₂) + H* → SiC₆H₁₅* + C₂H₇N)", "molecules_in_the_cell": 3, "molecules_per_nm2": 2.5, "height_Å": 4.6, "bonds_to_the_face": {"Si–O": {"for_each_molecule": 1.0, "mean_Å": 1.64}}, "share_of_the_face_hidden_from_above": 0.96, "widest_opening_from_above_Å": 1.1, "widest_opening_with_one_missing_Å": 4.2, "face's_protons_left_in_the_cell": {"O–H": 5}, "energy_of_adding_the_first_eV": {"r²SCAN+rVV10": -1.43, "rev-vdW-DF2": -1.23, "optB88-vdW": -1.47, "HSE06-D3(BJ)": -1.57, "ωB97M-V": -1.49, "spread": "0.34 eV (24%)"}, "loss_by_heat": {"equation": "C₆H₁₅OSi* + H* → C₆H₁₆OSi", "doubts": ["Some of these results are doubtful; see the notes after them."], "note": "In r²SCAN+rVV10 its top is crossed far faster than this, and the rate is set by the escape of what leaves.", "reaction_energy_with_the_by_product_adsorbed_eV": {"r²SCAN+rVV10": 0.27, "rev-vdW-DF2": 0.2, "optB88-vdW": 0.18, "HSE06-D3(BJ)": 0.29, "ωB97M-V": 0.25, "spread": "0.11 eV (41%)"}, "reaction_energy_with_the_by_product_in_the_gas_eV": {"r²SCAN+rVV10": 1.75, "rev-vdW-DF2": 1.39, "optB88-vdW": 1.76, "HSE06-D3(BJ)": 1.87, "ωB97M-V": 1.87, "spread": "0.48 eV (27%)"}, "vibrations": "calculated", "log10_rate_per_molecule_per_second": {"r²SCAN+rVV10": [0.9, 4.7, 7.3], "rev-vdW-DF2": [5.1, 8.1, 10.1], "optB88-vdW": [0.8, 4.6, 7.2], "HSE06-D3(BJ)": [-0.5, 3.6, 6.3], "ωB97M-V": [-0.5, 3.6, 6.3], "spread": [5.6, 4.5, 3.8]}, "notes_on_the_results": {"doubts": ["On its path the molecule comes near its periodic image, so the values include that contact.", "The layer is crowded, in that its weakest molecule gains 0.5 eV less than a lone one in r²SCAN+rVV10. Any one molecule's loss can relieve that, so a fast loss may only thin the layer."]}}, "loss_by_H₂O": {"equation": "C₆H₁₅OSi* + H₂O → C₆H₁₆OSi + OH*", "doubts": ["Some of these results are doubtful; see the notes after them."], "note": "In r²SCAN+rVV10 its top is crossed far faster than this, and the rate is set by the escape of what leaves.", "reaction_energy_with_the_by_product_adsorbed_eV": {"r²SCAN+rVV10": -0.49, "rev-vdW-DF2": -0.43, "optB88-vdW": -0.47, "HSE06-D3(BJ)": -0.42, "ωB97M-V": -0.46, "spread": "0.07 eV (14%)"}, "reaction_energy_with_the_by_product_in_the_gas_eV": {"r²SCAN+rVV10": 0.69, "rev-vdW-DF2": 0.56, "optB88-vdW": 0.87, "HSE06-D3(BJ)": 0.86, "ωB97M-V": 0.87, "spread": "0.31 eV (45%)"}, "vibrations": "calculated", "log10_rate_per_molecule_per_second": {"r²SCAN+rVV10": [0.0, 2.6, 3.6], "rev-vdW-DF2": [2.6, 3.8, 4.3], "optB88-vdW": [-1.3, 0.8, 2.1], "HSE06-D3(BJ)": [-0.9, 1.0, 2.2], "ωB97M-V": [-1.8, 0.8, 2.1], "spread": [4.4, 3.0, 2.2]}, "notes_on_the_results": {"doubts": ["On its path the molecule comes near its periodic image, so the values include that contact.", "The layer is crowded, in that its weakest molecule gains 0.5 eV less than a lone one in r²SCAN+rVV10. Any one molecule's loss can relieve that, so a fast loss may only thin the layer."]}}}}, "precursor_on_a_full_layer": {"Cu(111)": {"note": "These take the layer as given, though r²SCAN+rVV10 doesn't show it to stay at 350 °C.", "cell": "1.48 nm², with 168 atoms in the slab and its layer, 2×2 k-points and a cutoff of 510 eV", "not_searched": ["The clean face's reaction HfCp(NMe₂)₃ → Hf(NMe₂)₃* + C₅H₅* wasn't searched here."], "whole_molecule": {"held_by": "no bond or hydrogen bond, going by distances", "shortest_distances_Å": {"its H to an inhibitor's H": 2.22}, "height_of_its_Hf_above_the_undisturbed_layer's_highest_heavy_atom_Å": 1.8, "bader_charge_of_the_bound_molecule_e": -0.01, "binding_energy_eV": {"r²SCAN+rVV10": -0.94, "rev-vdW-DF2": -0.79, "optB88-vdW": -1.15, "spread": "0.36 eV (38%)"}, "vibrations": "estimated", "desorption": {"log10_prefactor_per_second_at_250_C": 19.1, "log10_rate_constant_per_second": {"r²SCAN+rVV10": [9.3, 11.2, 12.4], "rev-vdW-DF2": [11.0, 12.6, "at once"], "optB88-vdW": [6.8, 9.1, 10.7], "spread": [4.2, 3.5, null]}}}, "fastest_reaction_by_r²SCAN+rVV10_at_250_C": {"equation": "HfCp(NMe₂)₃ → C₁₁H₂₂HfN₃* + H*, by C–H scission", "doubts": ["Some of these results are doubtful; see the notes after them."], "sort": "scission of one of its C–H bonds", "lengths_at_its_top_Å": {"C–H, parting": 2.1}, "reaction_energy_eV": {"r²SCAN+rVV10": 0.3, "rev-vdW-DF2": 0.5, "optB88-vdW": 0.18, "spread": "0.32 eV (107%)"}, "vibrations": "estimated", "log10_prefactor_per_second_at_250_C": 12.6, "notes_on_the_results": {"doubts": ["By r²SCAN+rVV10 at 250 °C its H could return within a second, so its rate holds only if that H is carried off.", "Its product has a HfC₁₁H₂₂N₃ with no bond to the face or the layer. Whether that would stay wasn't calculated."]}}, "other_reactions": [{"equation": "HfCp(NMe₂)₃ → Hf(C₅H₅)(NMe₂)₂* + NMe₂*", "doubts": ["Some of these results are doubtful; see the notes after them."], "r²SCAN+rVV10": {"reaction_energy_eV": 0.43}, "notes_on_the_results": {"doubts": ["At 250 °C its product mostly falls back.", "The search moved inhibitors by up to 2.8 Å across the face, and the energies include that. No barrier to those moves was calculated, so the layer may block more than this shows."]}}]}, "HfO₂": {"note": "These take the layer as given, though r²SCAN+rVV10 doesn't show it to stay at 150 or 250 or 350 °C.", "cell": "1.19 nm², with 168 atoms in the slab and its layer, 1×1 k-points and a cutoff of 540 eV", "not_searched": ["The clean face's reaction O–H* + HfCp(NMe₂)₃ → O–Hf(NMe₂)₃* + CpH wasn't searched here.", "The clean face's reaction HfCp(NMe₂)₃ → Hf(C₅H₅)(NMe₂)₂* + NMe₂* wasn't searched here."], "whole_molecule": {"held_by": "no bond or hydrogen bond, going by distances", "shortest_distances_Å": {"its H to an inhibitor's H": 2.2}, "height_of_its_Hf_above_the_undisturbed_layer's_highest_heavy_atom_Å": 1.1, "bader_charge_of_the_bound_molecule_e": 0.01, "binding_energy_eV": {"r²SCAN+rVV10": -0.75, "rev-vdW-DF2": -0.7, "optB88-vdW": -1.07, "HSE06-D3(BJ)": -0.82, "ωB97M-V": -0.88, "spread": "0.37 eV (49%)"}, "vibrations": "estimated", "desorption": {"log10_prefactor_per_second_at_250_C": 19.1, "log10_rate_constant_per_second": {"r²SCAN+rVV10": [11.5, 13.0, "at once"], "rev-vdW-DF2": [12.1, "at once", "at once"], "optB88-vdW": [7.7, 9.9, 11.4], "HSE06-D3(BJ)": [10.6, 12.3, "at once"], "ωB97M-V": [9.9, 11.7, 12.9], "spread": [4.4, null, null]}}}}}, "precursor_on_a_layer_with_one_molecule_missing": {"Cu(111)": {"note": "These take the layer as given, though r²SCAN+rVV10 doesn't show it to stay at 350 °C.", "cell": "1.48 nm², with 138 atoms in the slab and its layer, 2×2 k-points and a cutoff of 510 eV", "not_searched": ["The clean face's reaction HfCp(NMe₂)₃ → Hf(NMe₂)₃* + C₅H₅* wasn't searched here."], "whole_molecule": {"held_by": "no bond or hydrogen bond, going by distances", "shortest_distances_Å": {"its H to the face's Cu": 2.18}, "height_of_its_Hf_above_the_undisturbed_layer's_highest_heavy_atom_Å": 0.2, "bader_charge_of_the_bound_molecule_e": -0.02, "binding_energy_eV": {"r²SCAN+rVV10": -1.28, "rev-vdW-DF2": -1.07, "optB88-vdW": -1.41, "spread": "0.34 eV (27%)"}, "vibrations": "estimated", "desorption": {"log10_prefactor_per_second_at_250_C": 19.1, "log10_rate_constant_per_second": {"r²SCAN+rVV10": [5.2, 7.9, 9.7], "rev-vdW-DF2": [7.7, 9.9, 11.4], "optB88-vdW": [3.7, 6.6, 8.6], "spread": [4.0, 3.3, 2.8]}}}, "fastest_reaction_by_r²SCAN+rVV10_at_250_C": {"equation": "HfCp(NMe₂)₃ → C₁₁H₂₂HfN₃* + H*, by C–H scission", "doubts": ["Some of these results are doubtful; see the notes after them."], "sort": "scission of one of its C–H bonds", "lengths_at_its_top_Å": {"C–H, parting": 1.77}, "reaction_energy_eV": {"r²SCAN+rVV10": -0.85, "rev-vdW-DF2": -0.49, "optB88-vdW": -0.78, "spread": "0.36 eV (42%)"}, "vibrations": "estimated", "log10_prefactor_per_second_at_250_C": 12.4, "notes_on_the_results": {"doubts": ["By r²SCAN+rVV10 at 250 °C its H could return within a second, so its rate holds only if that H is carried off."]}}, "other_reactions": [{"equation": "HfCp(NMe₂)₃ → Hf(C₅H₅)(NMe₂)₂* + NMe₂*", "doubts": ["Some of these results are doubtful; see the notes after them."], "r²SCAN+rVV10": {"reaction_energy_eV": -1.32}, "notes_on_the_results": {"doubts": ["At 250 °C its product mostly falls back.", "The search moved inhibitors by up to 2.3 Å across the face, and the energies include that. No barrier to those moves was calculated, so the layer may block more than this shows."]}}]}, "HfO₂": {"note": "These take the layer as given, though r²SCAN+rVV10 doesn't show it to stay at 150 or 250 or 350 °C.", "cell": "1.19 nm², with 147 atoms in the slab and its layer, 1×1 k-points and a cutoff of 540 eV", "not_searched": ["The clean face's reaction O–H* + HfCp(NMe₂)₃ → O–Hf(NMe₂)₃* + CpH wasn't searched here.", "The clean face's reaction HfCp(NMe₂)₃ → Hf(C₅H₅)(NMe₂)₂* + NMe₂* wasn't searched here."], "whole_molecule": {"held_by": "no bond or hydrogen bond, going by distances", "shortest_distances_Å": {"its C to the face's H": 2.52}, "height_of_its_Hf_above_the_undisturbed_layer's_highest_heavy_atom_Å": 1.1, "bader_charge_of_the_bound_molecule_e": 0.02, "binding_energy_eV": {"r²SCAN+rVV10": -0.96, "rev-vdW-DF2": -0.85, "optB88-vdW": -1.24, "HSE06-D3(BJ)": -1.03, "ωB97M-V": -1.1, "spread": "0.39 eV (41%)"}, "vibrations": "estimated", "desorption": {"log10_prefactor_per_second_at_250_C": 19.1, "log10_rate_constant_per_second": {"r²SCAN+rVV10": [9.0, 11.0, 12.3], "rev-vdW-DF2": [10.3, 12.0, "at once"], "optB88-vdW": [5.7, 8.3, 10.0], "HSE06-D3(BJ)": [8.2, 10.3, 11.7], "ωB97M-V": [7.4, 9.6, 11.1], "spread": [4.6, 3.7, null]}}}, "fastest_reaction_by_r²SCAN+rVV10_at_250_C": {"equation": "O–H* + HfCp(NMe₂)₃ → O–Hf(C₅H₅)(NMe₂)₂* + HNMe₂", "doubts": ["Some of these results are doubtful; see the notes after them."], "sort": "exchange of its NMe₂ with the face's O–H", "lengths_at_its_top_Å": {"O–H, parting": 1.14, "H–N, forming": 1.41, "Hf–O, forming": 2.35}, "reaction_energy_with_the_by_product_in_the_gas_eV": {"r²SCAN+rVV10": -0.9, "rev-vdW-DF2": -0.72, "optB88-vdW": -1.04, "HSE06-D3(BJ)": -1.0, "ωB97M-V": -1.07, "spread": "0.35 eV (39%)"}, "desorption_barrier_of_the_by_product_eV": "The products lie under 0.1 eV higher apart than where the path ended, which may be a strained state.", "vibrations": "calculated and estimated", "log10_prefactor_per_second_at_250_C": 9.4, "notes_on_the_results": {"doubts": ["Other bonds changed too, or an inhibitor was pushed up, and the energies include that."]}}}}, "comparison": {"about": "These are calculated steps on ideal slabs, and no forecast of whether or where a film grows, even where the methods agree. A rule that we built on such steps called 22 of 50 published cases of selective deposition rightly (44%), where always saying “no selectivity” gets 25. What follows comes from the same states as the rates above. The precursor's uptake is how often an empty site gains it for at least a second. Where the bound molecule stays that long, every collision is assumed to count, less any that a calculated saddle before that state turns back. Otherwise it's the collisions times the chance of its likeliest reaction that leaves its central atom there. It has a range where a product can fall back or carry that atom off, or where the whole molecule, if it ignored its neighbours, would fill most sites but leaves within a second, as the further step that uses that state up takes a second or no time. Where r²SCAN+rVV10 has a by-product leave within that second, its calculated exit is the further step, and gives no range. By our own criterion the inhibitor stays where a lone molecule takes the layer's form within 100 s at 100 Pa, and then can't return to the gas within a second. A form that loses an H to a metal, or an acidic one to a bare metallic nitride's N or a metal's adsorbed O (whose hop to the metal is assumed), stays instead unless it's over 0.2 eV uphill in free energy, with that H adsorbed or gone as H₂ at 0.1 Pa, and always where we lack the H's energy. The layer is then taken to be complete, unless heat removes one of its molecules, or takes one over the top of a scission on a metal (other than a β hydrogen's), within a second, which may only thin it, and the precursor then has no rate. Nor has it where a form that wouldn't last crosses such a top, or loses one of two fragments other than H, sooner than it returns to the gas. Otherwise, where no form stays the surface is taken to be clean, though a few molecules may still break there, and where only another form does, whose layer wasn't calculated, the precursor has no rate. A layer is full by our own cut-off on what a further molecule gains, and a missing molecule's site is as it was before the inhibitor came. Further bonds, cross-links and reactions of a molecule's leftover ligands are left out, and only a few sorts of loss were searched. A form that has given off a by-product is assumed not to return, though on a hydroxylated oxide it might, by taking a neighbouring OH's proton.", "the_inhibitor's_fate": {"Cu(111)": {"note": "These leave out a possible way of decomposing, which wasn't searched.", "r²SCAN+rVV10": ["stays", "stays only if its by-product can't return", "doesn't stay"], "rev-vdW-DF2": ["doesn't stay", "doesn't stay", "doesn't stay"], "optB88-vdW": ["doesn't stay", "doesn't stay", "doesn't stay"]}, "HfO₂": {"r²SCAN+rVV10": ["thins or decomposes", "thins or decomposes", "thins or decomposes"], "rev-vdW-DF2": ["reacts too slowly to stay", "reacts too slowly to stay", "reacts too slowly to stay"], "optB88-vdW": ["thins or decomposes", "thins or decomposes", "thins or decomposes"], "HSE06-D3(BJ)": ["reacts too slowly to stay", "thins or decomposes", "thins or decomposes"], "ωB97M-V": ["reacts too slowly to stay", "thins or decomposes", "thins or decomposes"]}}, "log10_of_the_precursor's_uptake_on_Cu(111)_over_that_on_HfO₂": {"without the inhibitor": {"r²SCAN+rVV10": [0.0, -0.1, -0.8], "rev-vdW-DF2": [-1.6, -2.5, -2.8], "optB88-vdW": [-0.1, -0.8, -1.6], "spread": [1.6, 2.4, 2.0]}}, "at_250_C": {"the inhibitor": "By r²SCAN+rVV10, on Cu(111) the inhibitor stays only if its by-product can't return, and on HfO₂ it thins or decomposes. On Cu(111) the layer's form lasts only if the H that it loses is carried off. On Cu(111) heat breaks up a better-held molecule of the layer in very roughly 10^1 s (C₈H₂₀NSi* → CH₂* + C₇H₁₈NSi*, +0.9 eV), though its fragments may rejoin. What that leaves can differ from the calculated gap. On Cu(111) the full layer's free energy is about 0.2 eV a cell above that of the clean face, with its by-product at 0.1 Pa, so it may not fill. On Cu(111) the layer may decompose far sooner than calculated, by a scission that wasn't searched. On HfO₂ heat removes a better-held molecule of the layer in very roughly 10^-5 s (C₆H₁₅OSi* + H* → C₆H₁₆OSi, +1.7 eV), which may only thin it, as it's crowded. What that leaves can differ from the calculated gap. On HfO₂ H₂O removes a better-held molecule of the layer in very roughly 10^-3 s (C₆H₁₅OSi* + H₂O → C₆H₁₆OSi + OH*, +0.7 eV), which may only thin it, as it's crowded. What that leaves can differ from the calculated gap. By rev-vdW-DF2 and optB88-vdW, on Cu(111) it doesn't stay. By rev-vdW-DF2, on HfO₂ it reacts too slowly to stay.", "without the inhibitor": "By r²SCAN+rVV10, on Cu(111) the precursor is taken up by reacting (HfCp(NMe₂)₃ → C₁₁H₂₂HfN₃* + H*, by C–H scission), at about 10^4 s⁻¹. On Cu(111) that holds only if the H that it loses doesn't return, which is unlikely unless it reacts further, as the step is uphill in free energy even with that H gone as H₂. On HfO₂ the precursor is taken up by reacting (O–H* + HfCp(NMe₂)₃ → O–Hf(C₅H₅)(NMe₂)₂* + HNMe₂), at about 10^4 s⁻¹. Its calculated uptake is within tenfold on the two by r²SCAN+rVV10 and optB88-vdW, but at least tenfold faster on HfO₂ by rev-vdW-DF2. It's over 1 s⁻¹ on both by all 3 methods."}}}